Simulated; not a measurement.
{"formula": "RbCeAgS3", "space_group": "Cmcm", "property": "Bader charges", "method": {"name": "r²SCAN+rVV10, with Bader's analysis of the density", "program": "our DFT code", "known_error": "In our tests on over 100 crystals, our DFT code's and VASP's mean charges of an element differed by 0.01 e in the median, and by about 0.3 e at most, in perchlorates, where our DFT code's match a calculation with all the electrons."}, "notes": ["A Bader charge is not an oxidation state: in a salt it's usually smaller, and in an alloy it also counts how the atoms share the space.", "Our own script averages the atoms' charges, and gives any maximum of the density on a bond between two like atoms of a non-metal or metalloid to those atoms.", "The remaining notes are on the crystal's structure and ground state.", "r²SCAN leaves the 4f electron of trivalent Ce at the Fermi level, which can make an insulator a metal. A partly filled 4f shell has several states in r²SCAN, and a calculation can end in one that is up to 0.1 eV per atom above the lowest.", "r²SCAN+rVV10 puts Cu's and Ag's filled d levels too high, so such a compound's gap is typically 0.6 to 1.1 eV too narrow, and can close."], "caution": "The crystal's structure or ground state is in some doubt; see the notes after the results.", "structure": {"cell": {"a": 4.137, "b": 14.254, "c": 10.54}, "sites": [["Rb", "4c", 0, 0.2585, 0.25], ["Ag", "4c", 0, 0.5432, 0.25], ["Ce", "4a", 0, 0, 0], ["S", "4c", 0, 0.9394, 0.25], ["S", "8f", 0, 0.376, 0.5421]], "relaxed_in": "r²SCAN+rVV10", "starting_structure": "a calculated one, made by putting other elements into a structure from the Materials Project or the Crystallography Open Database and relaxing it with the learned potential PET-OMat"}, "values": {"mean_charges_e": {"Rb": 0.83, "Ag": 0.29, "Ce": 1.93, "S": -1.02}, "mean_basin_volumes_Å3": {"Rb": 27.2, "Ag": 19.6, "Ce": 18.4, "S": 30.1}}, "ground_state": {"method": "r²SCAN+rVV10", "program": "our DFT code", "energy_above_hull_meV_per_atom": 0, "magnetic_order": "none"}, "notes_on_the_results": {"notes": ["The remaining notes are on the crystal's structure and ground state.", "Its Ce comes out tetravalent, with no moment, which is doubtful in a compound without N, O, F or Cl: in our tests Ce was trivalent in all 30 such compounds that had a gap and a measured structure, though most of their formulas ask for that. So the real crystal, if it exists, may have moments on Ce, and then a narrower gap or none, whatever the method's usual error."]}, "run_times": {"this_property": ["Our DFT code, r²SCAN+rVV10 single point with Bader charges (12 atoms, 144 k-points): 1.9 min on 4 vCPUs (Intel Xeon)."]}}